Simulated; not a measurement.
{"formula": "CaGa4Se7", "space_group": "Pmn2_1", "property": "band gap under pressure", "method": {"name": "r²SCAN+rVV10, from cells of slightly less and more volume with the shape and atoms relaxed, at 0 K", "program": "dft", "known_error": "In our tests of r²SCAN on nine mostly stiff crystals without moments, the gap's dE/d ln V was on average 1.0 eV from the measured one and its dE/dP 7 meV per GPa, though a soft crystal's error per GPa can be many times that."}, "notes": ["The remaining notes are on the crystal's structure and ground state.", "The gap in r²SCAN+rVV10 is typically 20 to 30% too narrow, by our tests."], "caution": "Some of these results are doubtful; see the notes after them.", "structure": {"cell": {"a": 15.539, "b": 6.484, "c": 6.319}, "sites": [["Ca", "2a", 0, 0.0787, 0], ["Ga", "4b", 0.1215, 0.6498, 0.2238], ["Ga", "4b", 0.2491, 0.8351, 0.7344], ["Se", "2a", 0, 0.8246, 0.3753], ["Se", "4b", 0.1125, 0.7144, 0.8504], ["Se", "4b", 0.1141, 0.2976, 0.3317], ["Se", "4b", 0.2441, 0.1964, 0.8458]], "relaxed_in": "r²SCAN+rVV10", "starting_structure": "a calculated one from the Alexandria database"}, "values": {"gap_slope_with_pressure_meV_per_GPa": null, "gap_slope_with_log_volume_eV": null, "least_direct_gap_slope_with_log_volume_eV": null, "hydrostatic_bulk_modulus_GPa": 23.7}, "ground_state": {"method": "r²SCAN+rVV10", "program": "dft", "energy_above_hull_meV_per_atom": 56, "band_gap_eV": 2.35, "magnetic_order": "none"}, "notes_on_the_results": {"notes": ["With 2% less and more volume (steps of 0.02 in ln V), and the shape and atoms relaxed, the pressure changes by +0.50 and −0.45 GPa, which is a bulk modulus of 23.7 GPa. Each 1% of volume changes a by 0.34%, b by 0.29% and c by 0.37%.", "The r²SCAN+rVV10 gap changes by −15 meV when squeezed and by +5 meV when stretched. Those make no single slope. The squeezed side alone gives a dE/d ln V of 0.74 eV and the stretched side 0.23, and neither counts as a result.", "The least direct gap changes by −12 meV when squeezed and by −5 meV when stretched. Those make no single slope. The squeezed side alone gives a dE/d ln V of 0.62 eV and the stretched side −0.27, and neither counts as a result."]}, "run_times": {"this_property": ["r²SCAN+rVV10 relaxation in a fixed cell, 6 runs (24 atoms, 60 k-points): from 45 s (1 step) to 1.9 min (6 steps) on 16 vCPUs (Intel Xeon), summing to 8.6 min.", "r²SCAN+rVV10 single point with band energies, 3 runs (24 atoms, 18 k-points, bands at 26 k-points): 24 to 26 s each on 16 vCPUs (Intel Xeon), summing to 76 s.", "Together these used 2.6 vCPU-hours."]}}